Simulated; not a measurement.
{"formula": "I", "space_group": "Cmce", "property": "sound speeds, the Debye temperature, and rough estimates of the thermal conductivity", "method": {"name": "Christoffel's equation for sound, starting from the crystal as relaxed in r²SCAN+D3", "program": "dft", "run_in": "r²SCAN+D3", "by_quantity": ["Debye temperature, longitudinal speed of sound, transverse speed of sound: r²SCAN+D3, from the elastic constants"], "in_general": "The elastic constants, from strained cells in the ground state's own method, give the speeds and the Debye temperature. Cahill's model gives the conductivity of a glass, and Slack's formula a rough one for the crystal, with no scattering calculated and the anharmonicity guessed from Poisson's ratio. In our test on 51 measured crystals, with r²SCAN's elastic constants, Slack's was typically off by a factor of 2.6, either way. The ground state's own program gives the stresses. Our own scripts fit the elastic constants to them, and apply the published formulas.", "caveats": ["Its strongest bonds join up in one direction at most, so the forces between its chains, molecules, ions or lone atoms set most of its speeds. Vibrations, which are left out, would soften those forces. Cahill's model counts every atom, and so can be too high for a crystal of stiff molecules."]}, "notes": ["Its strongest bonds join up in one direction at most, so the forces between its chains, molecules, ions or lone atoms set most of its speeds. Vibrations, which are left out, would soften those forces. Cahill's model counts every atom, and so can be too high for a crystal of stiff molecules."], "structure": {"cell": {"a": 7.453, "b": 4.572, "c": 9.778}, "sites": [["I", "8f", 0, 0.1598, 0.1205]], "relaxed_in": "r²SCAN+D3", "starting_structure": "a measured one from the Crystallography Open Database"}, "values": {"longitudinal_sound_speed_of_a_polycrystal_in_km/s": 2.14, "shear_sound_speed_of_a_polycrystal_in_km/s": 1.27, "Debye_mean_of_the_sound_speeds_in_km/s": 1.27, "highest_sound_speed_in_any_direction_in_km/s": 3.25, "lowest_sound_speed_in_any_direction_in_km/s": 0.79, "acoustic_impedance_of_a_polycrystal_in_MRayl": 10.8, "Debye_temperature_from_the_elastic_constants_in_K": 109, "least_lattice_thermal_conductivity_at_300_K_by_Cahill's_model_in_W/(m_K)": 0.22, "lattice_thermal_conductivity_at_300_K_by_Slack's_formula_in_W/(m_K)": 1.2}, "notes_on_the_results": {"notes": ["Sound, from the elastic constants by the DFT code's r²SCAN+D3: in a polycrystal 2.14 km/s lengthwise and 1.27 in shear, from a bulk modulus of 12.3 GPa, a shear modulus of 8.2 GPa and a density of 5.06 g/cm³. Its acoustic impedance is 10.8 MRayl.", "The three waves' speeds in km/s are 1.78, 1.11 and 0.79 along a; 2.30, 2.05 and 1.11 along b; 2.84, 2.30 and 0.79 along c. Over all directions they range from 0.79 to 3.25.", "Debye temperature: 109 K, from a mean speed of 1.27 km/s, which is over the single crystal's directions and weights the slowest waves most.", "Cahill's model gives 0.22 W/(m K) at 300 K for the conductivity that its lattice would have as a glass, which is roughly the least that it could have.", "Slack's formula gives 1.2 W/(m K) at 300 K, for 4 atoms in the primitive cell and a Grüneisen parameter of 1.40, which is only guessed from Poisson's ratio, 0.23. No scattering of phonons was calculated."]}, "run_times": {"this_calculation": ["r²SCAN+D3 relaxation in a fixed cell for the elastic constants, 7 runs (4 atoms, 147 k-points): from 15 s (1 step) to 52 s (4 steps) on 4 vCPUs (Intel Xeon), summing to 4.0 min."]}}